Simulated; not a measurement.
{"formula": "HfZn5", "space_group": "P-62m", "property": "plasma frequency and Fermi velocity", "method": {"name": "r²SCAN", "program": "The DFT code and BoltzTraP2 26.3.1", "known_error": "In our tests on 28 metals, its plasma frequencies missed the measured ones by 13% in the median and were mostly too high, most of all in the magnets Fe and FeSn, at 1.7 and 2.6 times the measured."}, "notes": ["BoltzTraP2 interpolated the bands from 189 irreducible k-points. The sums over the Fermi surface are at 300 K, without spin–orbit coupling. The plasma frequency is Drude's, unscreened. All electrons are taken to have one mean free path λ, which isn't calculated. Correlations that make electrons heavier are left out."], "caution": "The crystal's structure or ground state is in some doubt; see the notes after the results.", "structure": {"cell": {"a": 5.078, "c": 4.076}, "sites": [["Hf", "1a", 0, 0, 0], ["Zn", "2c", "1/3", "2/3", 0], ["Zn", "3g", 0.4706, 0, 0.5]], "relaxed_in": "r²SCAN", "starting_structure": "a calculated one from the Alexandria database"}, "values": {"plasma_frequency_eV": 3.79, "rms_fermi_velocity_1e5_m_per_s": 5.03, "resistivity_times_mean_free_path_1e-16_ohm_m2": 20.0, "lowest_plasma_frequency_eV": 3.44, "highest_plasma_frequency_eV": 3.95, "resistivity_times_mean_free_path_along_best_axis_1e-16_ohm_m2": 18.0, "resistivity_times_mean_free_path_along_worst_axis_1e-16_ohm_m2": 25.6}, "ground_state": {"method": "r²SCAN", "program": "dft", "energy_above_hull_meV_per_atom": 87, "magnetic_order": "none"}, "notes_on_the_results": {"notes": ["The plasma frequency is 3.95 eV in the ab plane and 3.44 along c, with a root mean square of 3.79. On their own k-mesh, these sums have 0.33 states per eV and atom at the Fermi level.", "The resistivity times λ is 18.0 × 10⁻¹⁶ Ω m² in the ab plane and 25.6 along c, with a harmonic mean of 20.0.", "The remaining notes are on the crystal's structure and ground state.", "Another structure of this formula, one from Alexandria in space group Cmmm, lies 36 meV per atom below the crystal."]}, "run_times": {"this_property": ["r²SCAN single point with band energies, 3 runs (6 atoms, 640 k-points): from 17 s (bands at 84 k-points) to 52 s (bands at 320 k-points) on 4 vCPUs (Intel Xeon), summing to 93 s.", "BoltzTraP2, band interpolation and Boltzmann transport, 2 runs (6 atoms, 3 bands): 6 s (189 irreducible k-points) and 7 s (84 irreducible k-points) on 4 vCPUs (AMD EPYC).", "Together these used 7.1 vCPU-minutes."]}}